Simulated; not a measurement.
{"defect": "S in place of Si", "passivant": "H", "place": "2.9 Å into the Si from interface 1, Si(001) under Si₄O₅N₂", "stack": "Si₄O₅N₂ on Si(001)", "series": ["H beside an impurity on one Si site of Si (at Si94) in a stack of Si₄O₅N₂ on Si(001), by the impurity"], "model": "The clean cell has 236 atoms and is 11.5 × 11.5 Å in the plane. It repeats 18 Å of Si and 11 Å of amorphous Si₄O₅N₂, with no vacuum. In the plane the Si has r²SCAN's lattice constant (a = 5.444 Å). The film is one small, fully bonded network of about 2.4 g/cm³, which stands in for the glass. The channel's atoms with one, two and three bonds to O or N number 4, 4 and 1 at interface 1, and 4, 5 and 3 at interface 2. The cell is one of 48 networks that were annealed by switching bonds under a model of springs, with six H atoms on chosen sorts of site. The learned potential PET-MAD relaxed the lowest, and r²SCAN chose among eight for a low energy, a clean gap, a small field in the channel and a usual density. The cell was aged until 47 anneals and pushes with PET-MAD proposed nothing that r²SCAN put 0.01 eV lower. r²SCAN then relaxed its atoms and its period. A real interface has many local structures, and this is only one.", "method": "Plane-wave PAW DFT in our DFT code, with waves that fade out about a cutoff of 510 eV and end at 561, the one k-point (¼, ¼, ¼) and 0.01 eV of Gaussian smearing. The meta-GGA r²SCAN and the screened hybrid HSE06 each relaxed all the atoms, at a fixed lattice. The learned potential PET-MAD, which knows no charge, relaxed 46 starts of the bare defect and 80 with the passivant, and proposed their forms. Rough neutral single points, and then the relaxed states' orbitals, suggested which charges could be stable with the Fermi level between about -0.3 and 1.4 eV on HSE06's scale below. No charge past ±4 was tried, nor past ±2 in a cell that differs from the clean one only by an O atom or an added H. r²SCAN relaxed the likeliest forms, and any that were built by rule, with the charge +2, +1 or 0 when bare and +3, +2, +1, 0 or −1 with the passivant. In each charge that the bare defect or the passivated one held, it also relaxed any new form among the lowest two that another learned potential found from those forms and 32 or more distortions. For the bare and the passivated defect that search had two rounds, whose starts and forms are counted together, repeats included. The second had more and other distortions, and handed up to twice as many forms to r²SCAN. HSE06 relaxed the lowest of them, and further starts. Each charge's lowest state was then solved again with a free spin and a search for lower electronic states. A charge counts only if it stays at the defect, and its periodic images are removed by this study's own solution of Komsa and Pasquarello's model for layered dielectrics. The single points are only of the charges that HSE06 holds. So small a cell can't show a shallow level. A layer's band edges are calculated apart, in the same functional on a k-mesh, and lined up by the potential at its inner atoms. They are the bulk material's, and lack a thin layer's confinement, though a monolayer's are those of the lone sheet. A crystal's have r²SCAN's shift from spin–orbit coupling, which nothing else has, and a glass's lie in the tails of its bands. No energy has vibrations or temperature.", "known_errors": "Against 10 measured activation energies of H₂'s reaction with dangling bonds and of the H's loss, with zero-point terms, HSE06 was 0.35 eV off on average (16% of their size). That missed our marks, but beat predicting no change between like cases. The others' mean misses were: HISS 0.36 eV (17%), r²SCAN 0.39 eV (18%). At the Si and Ge of a channel, its barriers counted from H₂ in the gas were on average 0.33 eV too low (21%), and its energies to free an H atom 0.48 eV too high (18%). Some of the measured barriers count from H₂ dissolved in the oxide, which could move that first error by 0.1 eV (6%) either way. Those are all in Si, SiGe, SiC or SiO₂, and no other material's, passivant's or step's energy was checked. r²SCAN's anharmonic X–H stretches were on average 2.6% from 12 measured ones, some of them on free surfaces. That failed our check, as it did no better between like cases than predicting no change. Against 10 measured levels of dangling bonds at Si and SiC under SiO₂, HSE06 was 0.58 eV off on average (28% of the gap). That failed our check, as it did no better between like cases than predicting no change. On Si its +1/0 levels were on average 0.31 eV too low (28%), and its 0/−1 levels 0.13 eV too high (12%). On SiC those of a C adatom over a second-layer C, which may not be the measured centre, were 2.01 eV too high (62%). Against 46 measured levels of main-group defects in bulk crystals, placed in the middle of such stacks' channels, HSE06 gave a value for 43, and was 0.13 eV off on average (7% of the gap). That missed our marks, but beat predicting no change between like cases. Against 24 measured levels of transition metals placed likewise, HSE06 was 0.18 eV off on average (13% of the gap). That passed our check. Against 9 measured levels in insulators, which are less surely assigned, HSE06 gave a value for 7, and was 0.54 eV off on average (8% of the insulator's calculated gap), mostly too low. That missed our marks, but beat predicting no change between like cases. Against 36 measured valence offsets at insulators, HSE06 was 0.73 eV off on average (36% of their size), mostly too low. That missed our marks, but beat predicting no change between like cases. HSE06's isotropic hyperfine couplings were a median of 22% from 9 measured ones. That missed our marks, but beat predicting no change between like cases. A 4×4 k-mesh moved r²SCAN's formation energies of seven defects by up to 0.03 eV (about 1%) in a stack on Si that is 12 Å wide, and a Si vacancy's by 0.18 eV (about 5%) in one of 11 Å. The search for forms had one round unless the method says two, and it can miss a lower one, above all in a glass. After one round, a harder search put some charge over 0.1 eV lower in r²SCAN in 18 of 70 random defects, by 0.55 eV on average (19% of those formation energies) and up to 1.3. After two, a third round did so in 8 of 50 others, by 0.47 eV on average (23% of those formation energies) and up to 1.0. A state with fewer than two unpaired electrons had our DFT code's light search for lower electronic states, and its standard one lowered none of 180 such states. In 139 defects, VASP's r²SCAN levels on the same structures differed by 0.02 eV on average (0.8% of the first layer's HSE06 gap). In 73 cases drawn at random, a wider search from another seed found a passivated form over 0.1 eV lower in r²SCAN for 21, by up to 3.44 eV (74% of its binding energy). In 69 cases, VASP's r²SCAN binding energy on the same structures differed by 0.03 eV on average (0.5%).", "notes": ["The lone interstitial: In HSE06's charge +1 it brings the new bonds Si75–H237 and Si84–H237. In HSE06's charge −1 it brings the new bond Si75–H237.", "Bare: In charge 0 the atoms ended in different forms in HSE06 and r²SCAN, so part of their difference is one of structure.", "With the passivant: At a level outside the gap of Si, one of the two charges would in time give its carrier to those bands. It stays at the defect here, since this thin cell's gap is wider or its own atoms hold it.", "The interstitial H that some binding energies count from isn't at the named place in every charge. In HSE06 its charge −1 lies 7.4 Å into the Si."], "conventions": "Edges, levels and orbitals count from each functional's own valence edge of Si, where that layer comes nearest to the bare defect, though a lone interstitial inside that layer counts from the edge at its own place. A built-in field makes that edge vary with depth, which moves any energy that changes the charge. A binding energy is what it takes to remove the passivant, and a reaction energy is negative where passivation gives energy off. An energy at an edge or at mid-gap has the Fermi level there in Si, and each defect in its lowest held charge. Atoms keep their numbers in the clean stack, added ones follow those, and z runs across the layers. Each near atom is at its periodic image nearest the defect, so a bond may cross the cell's edge. An IAO charge is an atom's charge in our DFT code's intrinsic atomic orbitals.", "band_edges_eV": {"HSE06": {"Si": {"valence": 0.0, "conduction": 1.13}, "amorphous Si₄O₅N₂": {"valence": -2.5, "conduction": 3.5}}, "HISS": {"Si": {"valence": 0.0, "conduction": 1.41}, "amorphous Si₄O₅N₂": {"valence": -2.83, "conduction": 4.03}}, "TASK": {"Si": {"valence": 0.0, "conduction": 1.0}, "amorphous Si₄O₅N₂": {"valence": -2.38, "conduction": 4.24}}, "r²SCAN": {"Si": {"valence": 0.0, "conduction": 0.76}, "amorphous Si₄O₅N₂": {"valence": -2.11, "conduction": 2.93}}, "G₀W₀ from HSE06, in the bulk crystal, on HSE06's scale, with no like correction to the defect's levels": {"known_error": "G₀W₀'s edges aren't shown to be better than the hybrids'. It has no vertex terms or vibrations, its gap of Si is 1.41 eV, or 26% over the 1.12 measured at room temperature, and a start from r²SCAN made seven crystals' gaps 6 to 15% narrower.", "Si": {"valence": -0.55, "conduction": 0.86}}}, "binding_energy_eV": {"against a free H atom": {"with both in charge +1": {"HSE06": 2.95, "HISS": 3.07, "r²SCAN": 2.94}, "with both in charge 0": {"HSE06": 2.77, "HISS": 2.92, "r²SCAN": 2.83}, "at the valence edge": {"HSE06": 2.69, "HISS": 2.7, "r²SCAN": 2.94}, "at mid-gap": {"HSE06": 2.95, "HISS": 3.07, "r²SCAN": 2.94}, "at the conduction edge": {"HSE06": 2.77, "HISS": 2.92, "r²SCAN": 2.83}}, "against interstitial H, as found at one place 5.5 Å into the Si": {"at the valence edge, where HSE06 gives that the charge +1": {"HSE06": 1.13, "r²SCAN": 1.51}, "at mid-gap, where HSE06 gives that the charge +1": {"HSE06": 1.95, "r²SCAN": 1.89}, "at the conduction edge, where HSE06 gives that the charge −1": {"HSE06": 1.75, "r²SCAN": 1.85}}}, "reaction_energy_at_mid-gap_eV": {"exchanging atoms with H₂ molecules": {"HSE06": -0.68, "HISS": -0.81, "r²SCAN": -0.6}}, "effect on the gap of Si": {"bare, it has a deep level in the gap; with the passivant, it has a deep level in the gap": ["HSE06", "HISS", "TASK", "r²SCAN"]}, "lowest_held_charges_as_the_Fermi_level_rises_through_that_gap": {"bare": {"HSE06": ["+2", "+1", "0"], "HISS": ["+2", "+1", "0"], "TASK": ["+1", "0"], "r²SCAN": ["+2", "+1", "0"]}, "passivated": {"HSE06": ["+1", "0"], "HISS": ["+1", "0"], "TASK": ["+1", "0"], "r²SCAN": ["+1", "0"]}}, "charge_transition_levels_eV": {"bare": {"+2/+1": {"HSE06": 0.26, "HISS": 0.38, "TASK": -0.04, "r²SCAN": 0.0}, "+1/0": {"HSE06": 0.89, "HISS": 1.17, "TASK": 0.74, "r²SCAN": 0.65}}, "passivated": {"+1/0": {"HSE06": 1.07, "HISS": 1.33, "TASK": 0.86, "r²SCAN": 0.76}, "0/−1": {"HSE06": 1.44, "HISS": 1.79, "TASK": 1.28}}}, "agreement_of_the_functionals": {"spread_of_the_binding_energy_at_mid-gap": "0.13 eV, or 4% of HSE06's binding energy", "all_give_the_reaction_with_the_elements_one_sign": true}, "bare_at_mid-gap_in_HSE06": [{"charge": "+1", "net_spin_moment_mu_B": 1, "atoms": [{"atom": "S237", "bonds_angstrom": {"Si104": 2.299, "Si84": 2.336, "Si102": 2.376}, "bond_angles_degrees": [110.1, 113.7, 119.6], "iao_charge": -0.17}, {"atom": "Si82", "bonds_angstrom": {"Si76": 2.314, "Si91": 2.32, "Si74": 2.324}, "bond_angles_degrees": [112.9, 114.4, 114.7], "iao_charge": -0.05, "iao_charge_in_the_clean_stack": 0.01}], "new_bonds_angstrom": {"Si84–S237": 2.34, "Si102–S237": 2.38, "Si104–S237": 2.3}, "largest_move_of_a_host_atom_angstrom": {"within 5 Å": 0.35, "beyond": 0.09}, "hirshfeld_spins": {"Si82": 0.44, "S237": 0.09}, "hyperfine_couplings_MHz": [{"atom": "Si82", "isotope": "Si-29", "isotropic": -237.2, "principal_values": [-359.8, -176.1, -175.6]}, {"atom": "S237", "isotope": "S-33", "isotropic": 122.3, "principal_values": [117.5, 118.6, 130.6]}, {"atom": "Si67", "isotope": "Si-29", "isotropic": -28.8, "principal_values": [-36.0, -25.8, -24.6]}, {"atom": "Si91", "isotope": "Si-29", "isotropic": 15.4, "principal_values": [14.6, 15.4, 16.3]}], "localised_orbitals": [{"eV": 0.01, "spin": "up", "filling": 1.0, "share_on_the_near_atoms": 0.59, "largest_shares": {"Si82": 0.36, "S237": 0.09}}], "included_correction_for_periodic_images_eV": 0.06}], "passivated_in_HSE06": [{"charge": "+1", "net_spin_moment_mu_B": 0, "atoms": [{"atom": "S237", "bonds_angstrom": {"Si84": 2.275, "Si104": 2.306, "Si82": 2.318}, "bond_angles_degrees": [114.1, 116.3, 117.8], "iao_charge": -0.2}, {"atom": "H238", "bonds_angstrom": {"Si102": 1.476}, "iao_charge": -0.1}], "new_bonds_angstrom": {"Si82–S237": 2.32, "Si84–S237": 2.27, "Si102–H238": 1.48, "Si104–S237": 2.31}, "largest_move_of_a_host_atom_angstrom": {"within 5 Å": 0.47, "beyond": 0.13}, "included_correction_for_periodic_images_eV": 0.05, "near_atoms_angstrom": {"S237": [0.05, 0.48, -1.01], "H238": [-0.11, -0.65, 1.11], "Si104": [0.06, 2.14, 0.58], "Si102": [0.02, -2.12, 1.15], "Si82": [-1.93, 0.21, -2.19], "Si84": [2.0, 0.28, -2.16], "Si112": [-1.92, 2.24, 1.87], "O207": [1.66, 0.66, 3.01], "Si113": [1.92, 2.05, 2.15], "Si95": [0.01, -3.6, -0.75], "Si96": [3.86, 0.22, -0.59], "Si110": [-2.09, -2.68, 1.95], "Si111": [2.14, -2.71, 1.92], "Si97": [-0.01, 4.07, -0.75], "O224": [-2.39, -1.64, 3.19], "O223": [-0.27, -0.78, 4.39], "Si160": [0.75, 0.48, 4.38], "Si76": [-1.93, 2.11, -3.54], "Si77": [1.93, 2.13, -3.57]}}, {"charge": "0", "net_spin_moment_mu_B": 1, "atoms": [{"atom": "S237", "bonds_angstrom": {"Si84": 2.212, "Si104": 2.24, "Si82": 2.559}, "bond_angles_degrees": [116.4, 117.3, 120.8], "iao_charge": -0.31}, {"atom": "H238", "bonds_angstrom": {"Si102": 1.473}, "iao_charge": -0.09}, {"atom": "Si82", "bonds_angstrom": {"Si74": 2.325, "Si76": 2.326, "Si91": 2.333, "S237": 2.559}, "bond_angles_degrees": [92.8, 109.8, 110.3, 113.2, 114.8, 115.0], "iao_charge": 0.01, "iao_charge_in_the_clean_stack": 0.01}], "new_bonds_angstrom": {"Si82–S237": 2.56, "Si84–S237": 2.21, "Si102–H238": 1.47, "Si104–S237": 2.24}, "largest_move_of_a_host_atom_angstrom": {"within 5 Å": 0.41, "beyond": 0.1}, "hirshfeld_spins": {"Si82": 0.3, "S237": 0.09, "Si104": 0.07, "Si74": 0.05}, "hyperfine_couplings_MHz": [{"atom": "Si82", "isotope": "Si-29", "isotropic": -268.8, "principal_values": [-347.9, -229.7, -228.7]}, {"atom": "S237", "isotope": "S-33", "isotropic": 239.3, "principal_values": [234.4, 239.7, 243.6]}, {"atom": "Si104", "isotope": "Si-29", "isotropic": -38.0, "principal_values": [-55.0, -30.0, -28.9]}, {"atom": "Si84", "isotope": "Si-29", "isotropic": -18.0, "principal_values": [-28.2, -13.3, -12.5]}], "localised_orbitals": [{"eV": 0.85, "spin": "up", "filling": 1.0, "share_on_the_near_atoms": 0.59, "largest_shares": {"Si82": 0.27, "S237": 0.1, "Si104": 0.07, "Si84": 0.05}}], "included_correction_for_periodic_images_eV": 0.0}, {"charge": "−1", "net_spin_moment_mu_B": 0, "atoms": [{"atom": "S237", "bonds_angstrom": {"Si84": 2.204, "Si104": 2.225}, "bond_angles_degrees": [117.2], "iao_charge": -0.34}, {"atom": "H238", "bonds_angstrom": {"Si102": 1.472}, "iao_charge": -0.09}], "new_bonds_angstrom": {"Si84–S237": 2.2, "Si102–H238": 1.47, "Si104–S237": 2.22}, "largest_move_of_a_host_atom_angstrom": {"within 5 Å": 0.37, "beyond": 0.1}, "localised_orbitals": [{"eV": 1.35, "spin": "both", "filling": 1.0, "share_on_the_near_atoms": 0.51, "largest_shares": {"Si82": 0.23, "S237": 0.07, "Si104": 0.06, "Si74": 0.04}}], "included_correction_for_periodic_images_eV": 0.02}], "hydrogen's_vibrations_in_r²SCAN": {"charge": "+1", "stretches_with_only_that_bond's_atoms_moving_per_cm": [{"bond": "Si102–H238", "length_angstrom": 1.479, "with_H": {"harmonic": 2217, "anharmonic_fundamental": 2137}, "with_D": {"harmonic": 1595, "anharmonic_fundamental": 1554}}], "harmonic_modes_of_its_H_with_all_other_atoms_held_per_cm": [597, 658, 2187], "their_zero_point_energy_eV": {"H": 0.213, "D": 0.151}}, "higher_forms_with_the_passivant": {"charge +1": {"r²SCAN": [{"eV_higher": 0.18, "net_spin_moment_mu_B": 0, "new_bonds_angstrom": {"Si82–H238": 1.47, "Si84–S237": 2.34, "Si102–S237": 2.33, "Si104–S237": 2.27}}, {"eV_higher": 0.5, "net_spin_moment_mu_B": 0, "new_bonds_angstrom": {"Si82–S237": 2.29, "Si84–S237": 2.29, "Si102–S237": 2.38, "Si104–H238": 1.47}}, {"eV_higher": 0.58, "net_spin_moment_mu_B": 0, "new_bonds_angstrom": {"Si82–S237": 2.38, "Si84–S237": 2.31, "Si102–Si109": 2.54, "Si104–S237": 2.32, "Si110–H238": 1.49}, "broken_bonds_angstrom": {"Si109–Si110": 3.76}}, {"eV_higher": 1.94, "net_spin_moment_mu_B": 0, "new_bonds_angstrom": {"Si82–S237": 2.49, "Si102–S237": 2.45, "Si104–S237": 2.37, "S237–H238": 1.44}}, {"eV_higher": 2.26, "net_spin_moment_mu_B": 0, "new_bonds_angstrom": {"Si84–S237": 2.37, "Si104–S237": 2.35, "O207–H238": 0.98}}]}, "charge 0": {"r²SCAN": [{"eV_higher": 0.27, "net_spin_moment_mu_B": 1, "new_bonds_angstrom": {"Si82–S237": 2.21, "Si84–S237": 2.22, "Si104–H238": 1.47}}, {"eV_higher": 0.69, "net_spin_moment_mu_B": 1, "new_bonds_angstrom": {"Si82–Si84": 2.49, "Si84–S237": 2.17, "Si102–H238": 1.48, "Si104–S237": 2.22}, "broken_bonds_angstrom": {"Si84–Si96": 3.84}}, {"eV_higher": 1.54, "net_spin_moment_mu_B": 1, "new_bonds_angstrom": {"Si102–S237": 2.37, "Si104–S237": 2.34, "S237–H238": 1.42}}]}}, "charges_tried_and_not_held_with_the_passivant": {"r²SCAN": {"+3": "a hole lay in the stack's own filled states, wholly or in part"}}, "run_times": ["r²SCAN relaxation in our DFT code, 33 runs (236 to 237 atoms): 60 to 641 s each on 16 vCPUs (AMD EPYC, AMD EPYC 9755, AMD EPYC 9R45, Intel Xeon, Intel Xeon 6975P-C).", "search of the defect's forms with the learned potential PET-MAD, 6 runs (236 to 237 atoms): 211 to 413 s each on 16 vCPUs (AMD EPYC, Intel Xeon).", "r²SCAN single point with a search for lower states in our DFT code, 4 runs (236 to 237 atoms): 93 to 255 s each on 16 vCPUs (AMD EPYC, Intel Xeon).", "r²SCAN rough single points on the proposed forms in our DFT code, 15 runs (236 to 237 atoms): 59 to 181 s each on 16 vCPUs (AMD EPYC, AMD EPYC 9755, Intel Xeon, Intel Xeon 6975P-C).", "r²SCAN relaxation in our DFT code, 41 runs (236 to 237 atoms): 10 to 30 s each on one H100.", "relaxations with a learned potential, and not DFT, 16 runs (236 to 237 atoms): 3 to 13 s each on one shared H100.", "r²SCAN single point with a search for lower states in our DFT code, 5 runs (236 to 237 atoms): 11 to 17 s each on one H100.", "HSE06 relaxation in our DFT code, 4 runs (236 to 237 atoms): 244 to 1,183 s each on 16 vCPUs (AMD EPYC, Intel Xeon).", "HSE06 single point with a search for lower states in our DFT code (236 atoms): 29 s on one H200.", "HSE06 relaxation in our DFT code, 6 runs (236 to 237 atoms): 15 to 37 s each on one H100.", "HSE06 single point with a search for lower states in our DFT code, 6 runs (236 to 237 atoms): 34 to 39 s each on one H100.", "HISS single point with a search for lower states in our DFT code, 6 runs (236 to 237 atoms): 46 to 82 s each on one H100.", "HISS single point with a search for lower states in our DFT code (236 atoms): 48 s on one H200.", "TASK single point with a search for lower states in our DFT code, 6 runs (236 to 237 atoms): 11 to 21 s each on one H100.", "TASK single point with a search for lower states in our DFT code (236 atoms): 90 s on 16 vCPUs (AMD EPYC).", "r²SCAN displacements of hydrogen in our DFT code (237 atoms): 377 s on 16 vCPUs (Intel Xeon 6975P-C).", "HSE06 single point with a search for lower states in our DFT code, 3 runs (237 atoms): 713 to 1,080 s each on 32 vCPUs (Intel Xeon)."]}